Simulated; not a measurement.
{"formula": "BaSc2Si3O10", "space_group": "P2_1/m", "property": "point defect", "of": {"defect": "N on O's site", "site": ["O", "4f", 0.4587, 0.1424, 0.1686]}, "method": {"name": "DD-RSH-CAM supercell at one k-point, with the atoms held where r²SCAN left them after a search in PBEsol, and corrected for its size", "program": "VASP 6.6.1, with our DFT code for the band gap and the permittivities, and pydefect 0.10.1 for the correction", "known_error": "Four deep acceptors' levels were 0.4 to 1.2 eV deeper than measured."}, "notes": ["Charges from +1 to −1 were calculated, in a supercell of 96 atoms whose images lie 9.6 Å apart. There, at one mean-value k-point, away from Γ, VASP relaxed ten defect structures with PBEsol, and then, with r²SCAN, the best at each charge that the defect held. A relaxation stops, often at its first step in the second functional, once it is predicted to gain under 4 meV more in the first or 8 meV in the second, and that gain is counted. One that runs out of steps may have up to 50 meV left. The size correction (after Kumagai and Oba) uses a static permittivity of 9.6 to 10.5 by axis. Of three sites it is on the one that is lowest at a charge of −1, by 0.25 and 0.68 eV in PBEsol. Its other charges were started only there, and on another site its levels may differ. Of the six sites that O has, only three were calculated.", "Only the nearest neighbours are listed, so longer bonds may be left out.", "In our tests on nine oxides of Zn, Cd or main-group metals, DD-RSH-CAM's gap was always wider than the measured one, by 0.7 eV on average. So this gap may be too wide, and levels may lie nearer one edge or both than is given.", "The remaining notes are on the crystal's structure and ground state.", "The gap in r²SCAN is typically 20 to 30% too narrow, by our tests."], "caution": "Some of these results are doubtful; see the notes after them.", "structure": {"cell": {"a": 5.281, "b": 11.948, "c": 6.602, "beta": 107.19}, "sites": [["Ba", "2e", 0.2396, 0.25, 0.4758], ["Sc", "4f", 0.1518, 0.6018, 0.1777], ["Si", "2e", 0.427, 0.25, 0.0121], ["Si", "4f", 0.3028, 0.5537, 0.7104], ["O", "2e", 0.1238, 0.25, 0.8614], ["O", "2e", 0.6539, 0.25, 0.8928], ["O", "4f", 0.102, 0.5424, 0.8577], ["O", "4f", 0.1482, 0.6116, 0.4865], ["O", "4f", 0.4566, 0.0608, 0.6989], ["O", "4f", 0.4587, 0.1424, 0.1686]], "relaxed_in": "r²SCAN", "starting_structure": "a measured one from the Crystallography Open Database"}, "values": {"host_band_gap_eV": 8.78, "stable_charges": null, "transition_levels": [{"charges": "+1/0", "above_valence_band_eV": null, "below_conduction_band_eV": null}, {"charges": "0/-1", "above_valence_band_eV": 3.98, "below_conduction_band_eV": 4.8}]}, "ground_state": {"method": "r²SCAN", "program": "our DFT code", "energy_above_hull_meV_per_atom": 0, "magnetic_order": "none"}, "notes_on_the_results": {"notes": ["VASP then ran DD-RSH-CAM on three of the defect's structures and on the perfect cell, with the atoms held. Those are the states that were stable in r²SCAN or might become so, and the hybrid hasn't tested any other charge. The valence-band top is the perfect cell's highest level, moved by r²SCAN's step from its k-point to the true top, and the gap of 8.8 eV is DD-RSH-CAM's by our DFT code. DD-RSH-CAM's share of exact exchange falls from 100% at short range to 31% at long range, which is the inverse of the crystal's electronic permittivity, and is half way between at 0.3 Å.", "The study in r²SCAN has these doubts. At a charge of +1, but for the move of the valence-band top to HSE06's, holes are bound hardly more deeply than in the perfect crystal, if at all, and may lie on the host. So that charge isn't counted. Whether a charge more positive than 0 is stable isn't known, since that turns on an energy that this method can't give. The hybrid ran only on its structures, so a level beside a charge of +1 isn't settled here either.", "As the Fermi level rises through the gap, the defect's charge seems to go from +1 to 0, then −1. (+1/0) isn't settled, and came out 0.65 eV above the valence-band top and 8.13 eV below the conduction-band bottom. (0/−1) lies 3.98 eV above the valence-band top and 4.80 eV below the conduction-band bottom.", "Counting from the valence-band top, the study from r²SCAN's energies, in HSE06's gap of 6.8 eV, has (+1/0) at 0.40 eV; (0/−1) at 2.50 eV. That puts (+1/0) 6.44 eV and (0/−1) 4.34 eV below HSE06's conduction-band bottom. Not all of that study's levels are settled.", "At a charge of −1, it has 2 Si at 1.65 Å, where O had 2 Si at 1.63 to 1.66 Å. At a charge of 0, with one unpaired electron and 77% of the atoms' spin on one N, it has 2 Si at 1.71 Å, where O had 2 Si at 1.63 to 1.66 Å. At a charge of +1, it has 2 Si at 1.72 Å, where O had 2 Si at 1.63 to 1.66 Å.", "At a charge of +1, DD-RSH-CAM leaves a force of 2.5 eV/Å, net of any in the perfect cell, on an atom, so that state might gain up to some tenths of an eV by relaxing."]}, "run_times": {"this_property": ["Our DFT code, r²SCAN DFPT permittivity and Born charges with their ground state (32 atoms, 24 k-points, further k-points of its own for the field's response): 26 s on 16 vCPUs (AMD EPYC).", "Our DFT code, RPA@r²SCAN dielectric matrix at one q-point with its ground state (32 atoms, 3 k-points, 1,660 empty bands, 150 eV screening cutoff): 60 s on 16 vCPUs (AMD EPYC).", "Our DFT code, DD-RSH-CAM single point (32 atoms, 12 k-points): 87 s on 16 vCPUs (AMD EPYC).", "Our DFT code, DD-RSH-CAM's screened stand-in single point with band energies (32 atoms, 12 k-points, bands at 3 k-points): 2.0 min on 16 vCPUs (AMD EPYC).", "Our DFT code, r²SCAN single point (32 atoms, 24 k-points): 22 s on 4 vCPUs (AMD EPYC).", "Our DFT code, HSE06 single point with band energies (32 atoms, 12 k-points, bands at 3 k-points): 1.8 min on 16 vCPUs (AMD EPYC).", "Our DFT code, r²SCAN single point with band energies (32 atoms, 48 k-points, bands at 4 k-points): 25 s on 16 vCPUs (AMD EPYC).", "Our DFT code, r²SCAN DFPT Γ-point phonons, permittivity and Born charges with their ground state (32 atoms, 24 k-points, further k-points of its own for the field's response): 81 s on 16 vCPUs (AMD EPYC).", "pydefect, finite-size charge corrections, 12 runs: 2 to 3 s each on 4 vCPUs, summing to 25 s.", "Its runs, timed or not, include those on the perfect crystal, and the semilocal search for the defect's structures."]}}